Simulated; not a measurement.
{"formula": "Ba3CrN3", "space_group": "P6_3/m", "property": "orbital make-up of the electronic states", "method": {"name": "r²SCAN, with Löwdin's projections of the states", "program": "our DFT code", "known_error": "In our tests on 61 crystals, our DFT code and VASP agreed within 0.05 eV on a centre and 1 point on a share nine times in ten, but another choice of orbitals often changes a share by 10 to 60% of itself, and typically moves a centre by 0.1 eV, or by 0.3 for an early metal's d and 0.7 for a metal's p."}, "notes": ["Our DFT code projects the states on free atoms' orbitals, made orthogonal by Löwdin's method, and our own script averages over energy, so counts and shares are approximate.", "A shell's centre is the mean energy of the middle 80% of its filled states, over all its element's atoms, and its marks are the means around their 10% and 90% points. Its count includes its share of the bonds, so a formally empty shell has one too.", "What a shell has below the lowest energy that is counted, as in the 2s bands of N, O and F, is left out, so its count can be short.", "Energies are from the Fermi level, and states are counted down to −12 eV, or −17 for Ba 5p. A shell may have gaps between its marks, so its centre is a mean and needn't be a level. Weight in a distant band can pull a mark far out, and the centre too.", "Densities of states are of both spins, and are converged to about 5%, except beside narrow peaks and in dips. Those at the Fermi level are averaged over about 0.1 eV, so beside a steep edge they take in its tail.", "The rest of the states lies in shells that aren't named, such as most elements' outer s, or in no orbital, as between the atoms. Most metals' empty p shells aren't projected on, so their neighbours' counts and shares take in part of that weight.", "The empty d shell of Ba is projected on for the shares, and not for the counts.", "The d shell of Ba is wide enough to take in part of the neighbours' states, so its weight at the Fermi level can be too high.", "These states are calculated without spin–orbit coupling, which would split Ba 5p."], "caution": "The crystal's structure or ground state is in some doubt; see the notes after the results.", "values": {"filled_shells": {"Ba 5p": {"electrons_per_atom": 6.0, "centre_eV": -13.94, "lower_mark_eV": -15.1, "upper_mark_eV": -13.1}, "Cr 3d": {"electrons_per_atom": 4.5, "centre_eV": -3.58, "lower_mark_eV": -4.9, "upper_mark_eV": -1.5}, "N 2p": {"electrons_per_atom": 4.3, "centre_eV": -3.58, "lower_mark_eV": -4.7, "upper_mark_eV": -2.6}}, "states_at_the_fermi_level_per_eV_per_atom": 0.12, "mean_states_per_eV_per_atom_in_ranges_from_the_fermi_level": {"−1.5 to 0 eV": 0.13, "−0.3 to 0 eV": 0.16, "0 to 0.3 eV": 0.1, "0 to 1.5 eV": 0.61}, "shares_at_the_fermi_level_percent": {"Ba 5d": 68, "Cr 3d": 8, "N 2p": 4, "the rest": 20}, "states_at_the_fermi_level_per_eV_per_atom_of_its_element": {"Ba 5d": 0.18, "Cr 3d": 0.065, "N 2p": 0.01}}, "structure": {"cell": {"a": 8.344, "c": 5.439}, "sites": [["Ba", "6h", 0.3614, 0.0795, 0.25], ["Cr", "2c", "1/3", "2/3", 0.25], ["N", "6h", 0.1353, 0.68, 0.25]], "relaxed_in": "r²SCAN", "starting_structure": "a calculated one from the Materials Project"}, "ground_state": {"method": "r²SCAN", "program": "our DFT code", "energy_above_hull_meV_per_atom": 0, "magnetic_order": "none"}, "notes_on_the_results": {"notes": ["Within 1.5 eV of the Fermi level the density of states, per eV and atom and averaged over about 0.1 eV, is highest (1.44) at +0.75 eV. It stays above half of that from +0.63 to +1.38 eV. Unaveraged, it is under 0.002, as in a gap or a very light band, from about −1.39 to −0.59 eV.", "The remaining notes are on the crystal's structure and ground state.", "The ground state's bands, in r²SCAN, touch or overlap only slightly, and that functional can close a real gap."]}, "run_times": {"this_property": ["Our DFT code, r²SCAN single point with density of states, 2 runs (14 atoms, 175 k-points, 972-point k-mesh for the density of states): 11 to 27 s each on 16 vCPUs.", "Of these, the runs added for the analysis of the shells used 2.9 vCPU-minutes.", "Of these, the runs added for the analysis of the Fermi level used 7.2 vCPU-minutes."]}}